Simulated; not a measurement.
{"material": "amorphous SiO₂/largely crystalline HfO₂ with an oxide layer of 75% Lu and 25% V", "family": "dipole layers between amorphous silica and largely crystalline hafnia", "design": {"dopant": "Lu", "codopant": "V", "share": 25}, "added_cations_1e14_per_cm2": {"Lu": 5.44, "V": 1.81}, "method": "Learned potentials made this structure. NEP89 quenched the two films, and PET-MAD relaxed them, and then, with every mass set to 25 u, melted the middle of the stack at 5000 K, held it at 3200 K for 4.5 ps, cooled it to 1400 K in 9 ps and then to 100 K, and relaxed it. r²SCAN at 500 eV (PAW, Γ point, dipole correction) then relaxed it for up to 12 steps, towards 0.12 eV/Å. Atoms tagged 0 stayed where the potentials put them, and those tagged 2 moved as one body. The undoped stacks' and crystalline oxides' values were calculated beforehand in the DFT code, with the same PAW files. A threshold shift is the vacuum step of a blank, which is the same stack with a layer of HfO₂, less this stack's.", "check_against_measurements": "This method missed its check: for six elements, differences between mean shifts were 0.32 V off, where 0.25 was allowed and predicting no change gives 0.44. That supports a large change's direction, and not its size. The other quantities are unchecked. No measured shift was compared for Lu. No measured shift was compared for V.", "limits": "There is no silicon channel, gate metal or fixed charge, and the layer was put at the interface by hand. The potentials have no explicit long-range electrostatics. PET-MAD's energies favour large dipoles more than r²SCAN's do, so it probably exaggerates differences between layers. The slab's free faces can set its gap. The melt's height is fixed by an assumed volume for each oxide, which the added thickness mostly repeats.", "note": "This is one small glass. Its step scatters from glass to glass by 0.6 to 1.2 V, depending on the layer, so only the mean of many is a prediction. A state's shares are as the DFT code divides it among the atoms, and another division would give other shares.", "zero_of_the_shifts": "The blank only adds HfO₂ to HfO₂, which should shift nothing, yet its vacuum step lies 0.26 ± 0.05 V from that of the stack with no layer, for an unknown cause. So the zero of these shifts is unsure by about that much, and those from the blank were mostly more negative than the measured ones. This layer's mean shift is negative from the blank and positive from the stack with no layer, so the calculation doesn't show which way it moves a threshold.", "threshold_shift_of_all_cells_V": {"mean": -0.107, "standard_error": 0.081, "cells": 127, "mean_from_the_stack_with_no_layer": 0.166}, "r2SCAN": {"vacuum_step_hafnia_less_silica_eV": -2.6, "slab_gap_eV": 1.747, "highest_filled_state_shares": {"O": 0.91, "Si": 0.02, "Hf": 0.0, "V": 0.0, "Lu": 0.06}, "lowest_empty_state_shares": {"O": 0.27, "Si": 0.0, "Hf": 0.05, "V": 0.67, "Lu": 0.0}, "threshold_shift_V": 1.684, "largest_force_left_eV_per_angstrom": 0.106, "dopants": {"Lu": {"effective_coordination_number": 4.39, "oxygen_bond_angstrom": 2.143, "share_of_its_oxygens_on_Si": 0.65, "share_of_its_oxygens_on_Hf": 0.26}, "V": {"effective_coordination_number": 3.74, "oxygen_bond_angstrom": 1.707, "share_of_its_oxygens_on_Si": 0.12, "share_of_its_oxygens_on_Hf": 0.38}}, "Si_O_Si_bridges": 39, "oxygens_on_one_Si": 18, "O_O_bonds": 0}, "structure_from_the_learned_potentials": {"cell_angstrom": [10.5, 10.5, 30.0], "elements": "O O O O O O O O O O Si O O Si O Si O Si Si Si O O Si O Si Si O O O O O O O O O Si Si Si Si O O O O Si Si Si Si O O O O O O Si O Si Si Si O Si Si O O O Si O O O O O O O O O Hf O O Hf O O O O Hf Hf O Hf Hf O O O O O O O Hf Hf Hf O O O Hf O O O O Hf O O O O O Hf Hf O O O O Hf O O O Hf Hf O O Hf Hf O O O Hf O Hf O O Hf Hf O Hf O Hf O O O V Lu O O O O Lu O Lu O Lu V O Lu O O O O O O Lu O", "tags": "1111110101100110011011001100011111101000000011001010110101000101010000002122121222221111211211111221122111122212122222112121221122222111112122111111111111111111111111", "positions_angstrom": [[0.965, 6.768, 10.32], [2.732, 7.642, 20.728], [9.579, 9.992, 11.176], [1.264, 0.634, 10.409], [9.529, 5.32, 11.462], [2.68, 3.382, 14.725], [4.453, 9.65, 7.064], [8.346, 3.83, 16.291], [8.537, 1.467, 6.615], [7.118, 8.919, 11.673], [2.193, 6.136, 11.216], [7.376, 3.233, 5.302], [0.946, 4.693, 7.304], [3.457, 3.171, 13.197], [5.586, 0.208, 10.879], [6.876, 3.673, 9.226], [5.668, 2.308, 6.827], [6.059, 10.053, 12.264], [1.452, 2.248, 10.724], [7.638, 4.477, 6.343], [7.235, 4.564, 10.461], [7.007, 2.081, 9.625], [7.037, 1.801, 6.088], [3.736, 7.984, 9.123], [3.409, 3.431, 16.212], [10.458, 10.337, 9.847], [4.227, 7.091, 6.716], [0.634, 2.072, 6.896], [2.06, 8.692, 7.198], [7.093, 2.375, 17.996], [4.149, 4.617, 12.971], [3.3, 5.658, 10.087], [6.793, 0.452, 13.336], [0.049, 2.822, 11.349], [8.856, 7.524, 10.665], [10.15, 5.696, 7.328], [8.717, 8.79, 11.76], [1.544, 3.213, 7.634], [5.978, 0.838, 9.475], [6.539, 0.26, 5.711], [0.088, 8.867, 9.03], [5.784, 6.479, 8.693], [7.687, 3.846, 7.841], [4.573, 2.698, 7.953], [7.935, 7.509, 14.37], [4.519, 6.698, 9.761], [0.469, 8.68, 7.448], [9.09, 5.178, 6.203], [5.28, 6.877, 11.17], [5.279, 3.87, 8.868], [4.499, 1.991, 13.493], [10.352, 9.984, 6.672], [2.588, 2.563, 11.859], [8.366, 2.367, 16.965], [9.738, 0.863, 8.802], [0.033, 4.208, 12.18], [5.798, 6.813, 7.086], [9.941, 6.349, 10.254], [4.536, 1.378, 8.909], [9.944, 0.983, 7.202], [3.575, 8.362, 7.534], [3.846, 7.936, 15.095], [6.461, 5.6, 6.257], [4.783, 9.235, 12.906], [6.073, 9.755, 6.927], [8.028, 1.127, 15.94], [9.519, 5.755, 8.821], [6.605, 8.215, 6.775], [3.15, 3.108, 7.293], [6.627, 10.364, 8.343], [1.504, 2.949, 9.221], [10.481, 7.232, 6.931], [4.648, 1.301, 22.88], [4.679, 10.384, 15.614], [1.146, 8.022, 24.27], [1.143, 9.276, 22.687], [8.612, 10.318, 18.951], [6.395, 5.438, 23.169], [6.038, 6.582, 16.628], [1.148, 6.55, 22.882], [6.394, 4.063, 24.64], [8.142, 9.278, 22.687], [9.896, 5.439, 23.17], [4.648, 2.77, 24.271], [8.773, 6.398, 15.111], [0.992, 3.91, 20.599], [8.312, 9.808, 16.798], [10.004, 10.439, 21.092], [8.145, 6.553, 22.88], [9.766, 2.026, 17.675], [2.861, 10.258, 20.986], [1.149, 4.025, 22.69], [6.528, 0.081, 20.947], [4.422, 10.17, 18.916], [3.056, 5.857, 18.732], [1.23, 8.983, 20.56], [4.422, 8.722, 20.394], [2.898, 1.623, 24.697], [2.895, 4.064, 24.648], [10.384, 9.479, 16.396], [10.192, 1.121, 19.416], [9.891, 1.624, 24.697], [2.898, 6.874, 24.698], [6.4, 5.149, 21.123], [4.042, 7.585, 18.561], [8.055, 4.028, 20.596], [4.842, 4.892, 18.912], [6.395, 9.314, 24.645], [8.146, 1.306, 22.871], [4.646, 6.553, 22.878], [1.204, 10.314, 18.937], [9.893, 0.188, 23.17], [2.888, 1.05, 18.775], [6.394, 6.872, 24.697], [9.896, 6.874, 24.696], [4.652, 9.277, 22.685], [4.643, 4.026, 22.689], [2.895, 0.188, 23.17], [0.727, 6.676, 16.188], [4.412, 2.109, 19.6], [1.145, 1.301, 22.887], [4.901, 3.844, 20.591], [4.647, 8.022, 24.269], [9.734, 7.922, 20.546], [2.896, 9.315, 24.639], [8.146, 2.772, 24.266], [6.124, 0.984, 19.192], [1.067, 7.704, 18.65], [8.146, 4.03, 22.684], [6.4, 1.621, 24.694], [8.145, 8.023, 24.271], [9.894, 4.066, 24.641], [6.398, 0.186, 23.169], [6.632, 2.665, 20.486], [0.954, 5.157, 19.018], [9.832, 6.371, 19.297], [8.031, 9.133, 20.593], [6.388, 8.1, 20.31], [1.146, 2.774, 24.274], [2.943, 4.794, 17.042], [2.897, 5.436, 23.174], [9.891, 9.315, 24.642], [2.932, 4.746, 20.743], [2.97, 2.107, 17.126], [0.236, 7.976, 17.096], [6.408, 4.759, 17.277], [9.136, 7.657, 17.728], [2.755, 7.18, 12.254], [10.107, 4.04, 13.686], [1.556, 2.227, 19.751], [5.867, 1.509, 14.892], [6.727, 6.781, 13.539], [7.213, 6.26, 11.519], [8.252, 5.164, 18.923], [5.186, 8.393, 16.881], [3.759, 9.534, 14.381], [6.54, 9.99, 17.683], [4.454, 6.654, 13.295], [5.062, 3.395, 16.093], [2.279, 10.063, 14.186], [7.46, 8.695, 15.402], [9.683, 2.764, 20.491], [9.868, 5.249, 21.064], [1.485, 4.904, 12.003], [10.03, 4.92, 15.474], [8.983, 8.21, 13.243]]}, "structure_after_r2SCAN": {"cell_angstrom": [10.5, 10.5, 30.0], "elements": "O O O O O O O O O O Si O O Si O Si O Si Si Si O O Si O Si Si O O O O O O O O O Si Si Si Si O O O O Si Si Si Si O O O O O O Si O Si Si Si O Si Si O O O Si O O O O O O O O O Hf O O Hf O O O O Hf Hf O Hf Hf O O O O O O O Hf Hf Hf O O O Hf O O O O Hf O O O O O Hf Hf O O O O Hf O O O Hf Hf O O Hf Hf O O O Hf O Hf O O Hf Hf O Hf O Hf O O O V Lu O O O O Lu O Lu O Lu V O Lu O O O O O O Lu O", "tags": "1111110101100110011011001100011111101000000011001010110101000101010000002122121222221111211211111221122111122212122222112121221122222111112122111111111111111111111111", "positions_angstrom": [[1.039, 6.69, 10.302], [2.982, 7.22, 20.468], [9.611, 9.994, 11.178], [1.344, 0.537, 10.303], [9.608, 5.197, 11.421], [2.806, 3.074, 14.586], [4.453, 9.65, 7.064], [8.463, 3.479, 16.059], [8.537, 1.467, 6.615], [7.178, 8.788, 11.489], [2.232, 5.993, 11.184], [7.376, 3.233, 5.302], [0.946, 4.693, 7.304], [3.592, 2.934, 13.068], [5.599, 0.139, 10.846], [6.876, 3.673, 9.226], [5.668, 2.308, 6.827], [6.123, 9.891, 12.151], [1.519, 2.134, 10.655], [7.638, 4.477, 6.343], [7.275, 4.549, 10.45], [6.997, 2.082, 9.641], [7.037, 1.801, 6.088], [3.736, 7.984, 9.123], [3.539, 3.127, 16.051], [10.469, 10.322, 9.823], [4.227, 7.091, 6.716], [0.634, 2.072, 6.896], [2.06, 8.692, 7.198], [7.251, 2.002, 17.756], [4.242, 4.399, 12.878], [3.326, 5.591, 10.022], [6.973, 0.194, 13.215], [0.096, 2.628, 11.301], [9.012, 7.484, 10.669], [10.15, 5.696, 7.328], [8.784, 8.75, 11.722], [1.544, 3.213, 7.634], [5.978, 0.838, 9.475], [6.539, 0.26, 5.711], [0.088, 8.867, 9.03], [5.784, 6.479, 8.693], [7.687, 3.846, 7.841], [4.573, 2.698, 7.953], [8.019, 7.266, 14.233], [4.493, 6.681, 9.732], [0.469, 8.68, 7.448], [9.09, 5.178, 6.203], [5.212, 6.851, 11.16], [5.279, 3.87, 8.868], [4.68, 1.78, 13.342], [10.352, 9.984, 6.672], [2.689, 2.373, 11.769], [8.549, 2.03, 16.759], [9.738, 0.863, 8.802], [0.086, 4.04, 12.075], [5.798, 6.813, 7.086], [10.021, 6.264, 10.258], [4.536, 1.378, 8.909], [9.944, 0.983, 7.202], [3.575, 8.362, 7.534], [3.943, 7.765, 15.035], [6.461, 5.6, 6.257], [4.857, 9.096, 12.828], [6.073, 9.755, 6.927], [8.255, 0.78, 15.741], [9.519, 5.755, 8.821], [6.605, 8.215, 6.775], [3.15, 3.108, 7.293], [6.627, 10.364, 8.343], [1.504, 2.949, 9.221], [10.481, 7.232, 6.931], [4.884, 0.857, 22.63], [4.92, 10.176, 15.515], [1.382, 7.578, 24.02], [1.379, 8.832, 22.437], [8.934, 9.885, 18.701], [6.63, 4.994, 22.919], [6.089, 6.178, 16.275], [1.384, 6.107, 22.632], [6.63, 3.619, 24.39], [8.378, 8.834, 22.437], [10.131, 4.996, 22.92], [4.883, 2.327, 24.021], [8.896, 6.141, 14.903], [1.214, 3.504, 20.356], [8.541, 9.487, 16.607], [10.252, 10.034, 20.852], [8.381, 6.11, 22.63], [9.938, 1.732, 17.511], [3.092, 9.838, 20.752], [1.385, 3.581, 22.44], [6.763, -0.336, 20.702], [4.632, 9.802, 18.678], [3.26, 5.553, 18.562], [1.472, 8.572, 20.303], [4.681, 8.326, 20.132], [3.133, 1.179, 24.447], [3.131, 3.62, 24.398], [10.583, 9.17, 16.203], [10.439, 0.729, 19.187], [10.127, 1.18, 24.447], [3.133, 6.431, 24.448], [6.644, 4.74, 20.877], [4.332, 7.233, 18.35], [8.286, 3.619, 20.338], [5.04, 4.55, 18.696], [6.631, 8.871, 24.395], [8.382, 0.862, 22.621], [4.882, 6.109, 22.628], [1.442, 9.904, 18.684], [10.129, -0.256, 22.92], [3.1, 0.666, 18.529], [6.63, 6.428, 24.446], [10.131, 6.43, 24.446], [4.888, 8.833, 22.435], [4.879, 3.582, 22.439], [3.131, -0.255, 22.92], [0.961, 6.442, 15.843], [4.602, 1.739, 19.38], [1.38, 0.857, 22.637], [5.118, 3.469, 20.338], [4.883, 7.578, 24.019], [9.983, 7.52, 20.298], [3.132, 8.871, 24.388], [8.381, 2.328, 24.016], [6.314, 0.621, 18.98], [1.357, 7.282, 18.397], [8.382, 3.586, 22.434], [6.636, 1.177, 24.444], [8.381, 7.579, 24.021], [10.13, 3.622, 24.391], [6.634, -0.258, 22.919], [6.849, 2.27, 20.249], [1.165, 4.756, 18.787], [10.068, 5.972, 19.048], [8.272, 8.729, 20.328], [6.646, 7.676, 20.089], [1.381, 2.33, 24.024], [3.088, 4.49, 16.875], [3.132, 4.992, 22.924], [10.126, 8.872, 24.392], [3.148, 4.367, 20.536], [3.1, 1.796, 16.943], [0.499, 7.657, 16.854], [6.567, 4.431, 17.049], [9.415, 7.244, 17.49], [2.758, 6.951, 12.323], [10.227, 3.799, 13.592], [1.782, 1.814, 19.547], [6.076, 1.311, 14.73], [6.804, 6.624, 13.372], [7.197, 6.346, 11.295], [8.489, 4.768, 18.671], [5.45, 8.083, 16.641], [3.894, 9.376, 14.328], [6.803, 9.627, 17.581], [4.515, 6.421, 13.272], [5.189, 3.089, 15.949], [2.432, 9.981, 14.239], [7.504, 8.355, 15.356], [9.915, 2.356, 20.287], [10.088, 4.844, 20.823], [1.551, 4.69, 11.856], [10.157, 4.669, 15.35], [9.003, 8.16, 13.209]]}, "run_times": ["melt and quench of 2 cells with the learned potential PET-MAD, 64 runs (166 atoms): 2,154 to 5,784 s each on 4 vCPUs (AMD EPYC, Intel Xeon).", "r²SCAN relaxation, 128 runs (166 atoms): 105 to 1,331 s each on 16 vCPUs (AMD EPYC, Intel Xeon).", "HSE06 single point, 4 runs (166 atoms): 448 to 877 s each on 16 vCPUs (AMD EPYC, Intel Xeon)."]}